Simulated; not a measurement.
{"formula": "K2Hg2CdSe4", "space_group": "C2/m", "property": "electric field gradients and quadrupole couplings", "method": {"name": "r²SCAN+rVV10", "program": "dft", "known_error": "These runs use's own PAW data, which differ from the ground state's."}, "notes": ["The gradients are for atoms at rest. Vzz is the tensor's principal value of largest size. A coupling is the size of eQVzz/h, for the isotope's tabulated quadrupole moment Q (Stone, IAEA, INDC(NDS)-0833, 2021). A site's number counts its element's sites in the structure's order.", "Spin–orbit coupling is left out, which can move the gradients at and beside Hg. In our tests it moved some heavy elements' by next to nothing, and Bi's in Bi₂Se₃ by over half.", "We haven't compared a gradient at Hg with measurement, so the known error doesn't cover it.", "The remaining notes are on the crystal's structure and ground state.", "Without spin–orbit coupling, a narrow gap in r²SCAN+rVV10 of a compound of Sb, Te, Hg or Tl can be too wide as well as too narrow."], "caution": "Some of these results are doubtful; see the notes after them.", "values": {"sites": {"K": {"Vzz_1e21_V_per_m2": -0.46, "asymmetry": 0.72, "isotope": "39K", "quadrupole_coupling_size_MHz": 0.671, "highest_NQR_line_MHz": 0.364}, "Hg": {"Vzz_1e21_V_per_m2": 26.0, "asymmetry": 0.47, "Vzz_axis": "at 75° to its shortest bond (to Se)", "isotope": "201Hg", "quadrupole_coupling_size_MHz": 243, "highest_NQR_line_MHz": 126}, "Cd": {"Vzz_1e21_V_per_m2": 18.8, "asymmetry": 0.1}, "Se1": {"Vzz_1e21_V_per_m2": -11.6, "asymmetry": 0.5}, "Se2": {"Vzz_1e21_V_per_m2": 16.9, "asymmetry": 0.84}}}, "structure": {"cell": {"a": 16.705, "b": 4.133, "c": 7.605, "beta": 107.91}, "sites": [["K", "4i", 0.1229, 0, 0.5501], ["Hg", "4i", 0.3348, 0, 0.9955], ["Cd", "2a", 0, 0, 0], ["Se", "4i", 0.2206, 0, 0.2261], ["Se", "4i", 0.4852, 0, 0.2352]], "relaxed_in": "r²SCAN+rVV10", "starting_structure": "a calculated one from the Alexandria database"}, "ground_state": {"method": "r²SCAN+rVV10", "program": "dft", "energy_above_hull_meV_per_atom": 45, "magnetic_order": "none"}, "notes_on_the_results": {"notes": ["Where the asymmetry is near 1, Vzz's sign and axis say little."]}, "run_times": {"this_property": ["r²SCAN+rVV10 single point with electric field gradients (9 atoms, 160 k-points): 28 s on 4 vCPUs (Intel Xeon)."]}}